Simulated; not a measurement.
{"formula": "CdZnTe2", "space_group": "R3m", "property": "refractive index and optical absorption", "method": {"name": "r²SCAN with spin–orbit coupling, by independent particles, with the shift that would give HSE06's gap without the coupling, and without excitons, local fields or phonons", "program": "dft", "known_error": "In our tests it missed 15 measured gaps of compounds of Tl, Pb or Bi by 0.4 eV on average, mostly too low, and eight refractive indices were 4% too high."}, "notes": ["Each transition is smeared by 0.1 eV, which limits how well an onset is placed.", "The onsets share the error of HSE06's gap. In our tests on 150 semiconductors to which it gave 1 to 4 eV, HSE06 missed the measured gap by 0.3 eV on average, and was up to about 1 eV too narrow in ionic ones.", "The remaining notes are on the crystal's structure and ground state.", "The gap in r²SCAN+rVV10 is typically 20 to 30% too narrow, by our tests.", "With spin–orbit coupling a gap in r²SCAN+rVV10 is usually too narrow, so it needn't be nearer the real one than the gap without."], "caution": "Some of these results are doubtful; see the notes after them.", "structure": {"cell": {"a": 4.446, "c": 21.933}, "sites": [["Cd", "3a", 0, 0, 0], ["Zn", "3a", 0, 0, 0.4977], ["Te", "3a", 0, 0, 0.128], ["Te", "3a", 0, 0, 0.6176]], "relaxed_in": "r²SCAN+rVV10", "starting_structure": "a calculated one from the Alexandria database"}, "values": {"refractive_index_at_long_wavelengths": 2.72, "electronic_permittivity": 7.4, "refractive_index_at_589_nm": 3.02, "refractive_index_at_589_nm_by_polarisation": {"across c": 3.0, "along c": 3.07}, "birefringence_at_long_wavelengths": 0.024, "birefringence_at_589_nm": 0.069, "abbe_number": null, "onset_of_direct_absorption_at_1_per_μm_eV": 1.56, "onset_above_band_gap_eV": 0.14, "onset_of_direct_absorption_at_10_per_μm_eV": 2.86, "direct_absorption_at_589_nm_per_μm": 3.5, "efficiency_of_an_ideal_solar_cell_0.5_μm_thick_by_direct_absorption_percent": 27.6}, "ground_state": {"method": "r²SCAN+rVV10", "program": "dft", "energy_above_hull_meV_per_atom": 21, "magnetic_order": "none"}, "notes_on_the_results": {"notes": ["Every transition is moved up by 0.41 eV, which without the coupling would make the least direct gap 1.69 eV, as in HSE06. The coupling narrows r²SCAN's least direct gap by 0.27 eV, to 1.01 eV, which the shift makes 1.42 eV. It narrows r²SCAN's band gap by 0.27 eV, and the same change turns the 1.69 eV in HSE06 into 1.42 eV.", "Some polarisation reaches 1 per μm at 1.53 eV, and at 1.63 eV all of them do, a spread of 0.10 eV. By axis, it is first reached at 1.53 eV across c and 1.63 eV along c.", "Up to 8 eV, the mean ε₂, smoothed, has peaks of 17 at 5.2 eV and 8.8 at 6.5 eV.", "Light of 589 nm lies above the direct gap, so the index there is the real part of a complex one, which we haven't tested and which can change fast with the wavelength. The mean index rises by 0.2161 from 656 to 486 nm, for an Abbe number of 9.4, which doesn't count, since the crystal absorbs at or near those wavelengths.", "Sunlight (AM1.5G) offers 32.0 mA/cm² above the band gap of 1.42 eV, of which a film 500 nm thick on a mirror, with no reflection at its front, absorbs 26.7. With only the radiative loss of a perfect absorber with that gap, a film's efficiency would be 27.6%.", "Without the coupling, by the same functional and shift, absorption would reach 1 per μm at 1.78 eV, which is 0.09 eV above its band gap of 1.69 eV; the spread between polarisations would be 0.13 eV; at 589 nm the absorption would be 3.1 per μm and the index 3.01; a film's efficiency would be 25.6%.", "The remaining notes are on the crystal's structure and ground state.", "Another structure of this formula, one from the Materials Project in space group I-42d, lies 18 meV per atom below the crystal."]}, "run_times": {"this_property": ["r²SCAN single point, 2 runs (4 atoms): 6 s (108 k-points) and 7 s (338 k-points) on 4 vCPUs (AMD EPYC).", "r²SCAN single point with band energies, 2 runs (4 atoms, 108 k-points): 4 s (bands at 3 k-points) and 8 s (bands at 68 k-points) on 4 vCPUs (AMD EPYC).", "HSE06 single point with band energies (4 atoms, 108 k-points, bands at 1 k-point): 12 s on 16 vCPUs (AMD EPYC).", "r²SCAN+SOC single point with band energies (4 atoms, 108 k-points, with a search for the band edges over many further k-points): 5 s on 16 vCPUs (AMD EPYC).", "r²SCAN+SOC single point with independent-particle optics (4 atoms, 108 k-points, 13,500-point k-mesh for the optics, 46 empty bands): 8.2 min on 16 vCPUs (AMD EPYC).", "r²SCAN single point with independent-particle optics (4 atoms, 108 k-points, 13,500-point k-mesh for the optics, 23 empty bands): 1.9 min on 16 vCPUs (AMD EPYC).", "r²SCAN single point with independent-particle optics (4 atoms, 196 k-points, 23 empty bands): 2.7 min on 4 vCPUs (AMD EPYC).", "Together these used 3.0 vCPU-hours."]}}